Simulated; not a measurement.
{"formula": "Ni2SiO4", "space_group": "Fd-3m", "property": "Raman spectrum", "method": {"name": "harmonic modes at Γ, from force constants by displacements in r²SCAN+U, and Raman tensors by perturbation theory in PBEsol, with Placzek's formula for a powder's areas at 532 nm and 300 K, off resonance", "program": "The DFT code, with our own scripts for the modes, their symmetries and their areas", "known_error": "In our tests on 11 magnets with a gap, ten of them with a U, half of 62 measured Raman lines were met within 1.2%, and nine in ten within 3.8%."}, "notes": ["Strongest means of largest area. Widths aren't calculated, and a narrow line may stand taller.", "At third order the DFT code takes a magnet only in a GGA without a U, whose gap is usually far too narrow, and the response may then be several times too large. So the lines' areas, the permittivity and any longitudinal frequency are unsettled, and nothing that rests on them counts as a value.", "The magnetic order has less symmetry than the atoms, and the modes are averaged over its domains, so any splitting that it causes is left out.", "Scattering by magnons is left out.", "The remaining notes are on the crystal's structure and ground state.", "The measured crystal that matches it was made under high pressure, and may be only metastable at normal pressure.", "In our tests on oxides of divalent Mn or Ni, the gap in r²SCAN with a U was mostly too narrow, by up to 1.8 eV.", "r²SCAN+U can choose the wrong magnetic order, or give one to a crystal that really has none."], "caution": "Some of these results are doubtful; see the notes after them.", "structure": {"origin_choice": 2, "cell": {"a": 8.057}, "sites": [["Ni", "16c", 0, 0, 0], ["Si", "8b", 0.375, 0.375, 0.375], ["O", "32e", 0.2563, 0.2563, 0.2563]], "relaxed_in": "r²SCAN+U (U = 2.4 eV on Ni)", "starting_structure": "a measured one from the Crystallography Open Database"}, "values": {"lines_allowed_by_symmetry": 5, "strongest_line_cm-1": null, "strongest_line_percent_of_area": null, "strongest_line_efficiency_1e-9_per_cm_per_sr": null, "total_efficiency_1e-9_per_cm_per_sr": null, "lines": [{"frequency_cm-1": 304, "symmetry": "T2g", "area_percent_of_strongest": null, "kinetic_energy_and_motion": "O 58%, Si 42%; shifts SiO₄ groups"}, {"frequency_cm-1": 371, "symmetry": "Eg", "area_percent_of_strongest": null, "kinetic_energy_and_motion": "O 100%; bends SiO₄ groups"}, {"frequency_cm-1": 584, "symmetry": "T2g", "area_percent_of_strongest": null, "kinetic_energy_and_motion": "O 86%; bends SiO₄ groups"}, {"frequency_cm-1": 816, "symmetry": "T2g", "area_percent_of_strongest": null, "kinetic_energy_and_motion": "O 56%, Si 44%; stretches Si–O antisymmetrically"}, {"frequency_cm-1": 838, "symmetry": "A1g", "area_percent_of_strongest": null, "kinetic_energy_and_motion": "O 100%; stretches Si–O symmetrically"}], "optical_modes_by_where_symmetry_allows_them": {"Raman": "A1g + Eg + 3T2g", "infrared": "4T1u", "neither Raman nor infrared": "2A2u + 2Eu + T1g + 2T2u"}, "mean_electronic_permittivity_in_PBEsol": null}, "ground_state": {"method": "r²SCAN+U", "program": "dft", "energy_above_hull_meV_per_atom": 0, "magnetic_order": "antiferromagnetic"}, "notes_on_the_results": {"notes": ["By the unsettled areas, the line of largest area, at 371 cm⁻¹ and of symmetry Eg, has an efficiency of 885 × 10⁻⁹ per cm and steradian, and 63% of the area of all the lines. Together, they have 1398 in the same unit.", "With a least direct gap of only 1.12 eV in PBEsol, the Raman strengths are rough, and in our test a gap of 1.2 eV gave ZnO the wrong strongest line. They grow fast as a gap narrows, so any error in the gap shows in them, and a laser of 2.33 eV that is near the real gap, or above it, gives other strengths, by resonance.", "A separate calculation of its harmonic spectrum, by frozen waves, found no imaginary mode at its own wavevectors."]}, "run_times": {"this_property": ["r²SCAN+U finite-difference Γ-point phonons with their ground state (28 atoms, 36 k-points, spin-polarised): 18 min on 16 vCPUs (Intel Xeon).", "PBEsol single point, 2 runs (28 atoms, spin-polarised): 10 s (36 k-points) and 25 s (150 k-points) on 4 vCPUs (AMD EPYC).", "PBEsol DFPT Raman tensors and χ⁽²⁾ with their ground state (28 atoms, 48 k-points, 144-point k-mesh for the field's response in a reduced basis, spin-polarised): 20 min on 16 vCPUs (AMD EPYC).", "PBEsol single point with band energies, 2 runs (28 atoms, 150 k-points, spin-polarised): 19 s (bands at 24 k-points) and 24 s (bands at 44 k-points) on 16 vCPUs (AMD EPYC).", "Together these used 10 vCPU-hours."]}}